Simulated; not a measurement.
{"formula": "BaPb2IF5", "space_group": "P4/nmm", "property": "orbital make-up of the electronic states", "method": {"name": "r²SCAN, with Löwdin's projections of the states", "program": "our DFT code", "known_error": "In our tests on 61 crystals, our DFT code and VASP agreed within 0.05 eV on a centre and 1 point on a share nine times in ten, but another choice of orbitals often changes a share by 10 to 60% of itself, and typically moves a centre by 0.1 eV, or by 0.3 for an early metal's d and 0.7 for a metal's p."}, "notes": ["Our DFT code projects the states on free atoms' orbitals, made orthogonal by Löwdin's method, and our own script averages over energy, so counts and shares are approximate.", "A shell's centre is the mean energy of the middle 80% of its filled states, over all its element's atoms, and its marks are the means around their 10% and 90% points. Its count includes its share of the bonds, so a formally empty shell has one too.", "What a shell has below the lowest energy that is counted, as in the 2s bands of N, O and F, is left out, so its count can be short.", "Energies are from the valence-band top, and states are counted down to −12 eV, or −17 for Ba 5p and Pb 6s. A shell may have gaps between its marks, so its centre is a mean and needn't be a level. Weight in a distant band can pull a mark far out, and the centre too.", "The shares of the highest filled and the lowest empty state are means over any states that are degenerate with them. Those within 0.3 eV can differ, since a flatter band nearby can outweigh that state.", "The rest of the states lies in shells that aren't named, such as most elements' outer s, or in no orbital, as between the atoms. Most metals' empty p shells aren't projected on, so their neighbours' counts and shares take in part of that weight.", "The empty d shell of Ba is projected on for the shares, and not for the counts.", "The d shell of Ba is wide enough to take in part of the neighbours' states, so its weight in the filled states can be too high.", "These states are calculated without spin–orbit coupling, which would split Ba 5p, I 5p and Pb 6p.", "The remaining notes are on the crystal's structure and ground state.", "Without spin–orbit coupling, the gap in r²SCAN of a halide of Tl or Pb is typically about 10% too narrow.", "With spin–orbit coupling a gap in r²SCAN is usually too narrow, so it needn't be nearer the real one than the gap without."], "structure": {"origin_choice": 2, "cell": {"a": 6.05, "c": 10.006}, "sites": [["Ba", "2a", 0.75, 0.25, 0], ["Pb", "2c", 0.25, 0.25, 0.2629], ["Pb", "2c", 0.25, 0.25, 0.6961], ["I", "2b", 0.75, 0.25, 0.5], ["F", "2c", 0.25, 0.25, 0.0344], ["F", "8j", 0.0141, 0.0141, 0.8222]], "relaxed_in": "r²SCAN", "starting_structure": "a calculated one from the Materials Project"}, "values": {"filled_shells": {"Ba 5p": {"electrons_per_atom": 6.0, "centre_eV": -10.87, "lower_mark_eV": -11.0, "upper_mark_eV": -10.0}, "Pb 6s": {"electrons_per_atom": 1.9, "centre_eV": -5.66, "lower_mark_eV": -7.7, "upper_mark_eV": -1.1}, "Pb 6p": {"electrons_per_atom": 0.9, "centre_eV": -3.58, "lower_mark_eV": -7.1, "upper_mark_eV": -1.2}, "I 5p": {"electrons_per_atom": 5.4, "centre_eV": -0.78, "lower_mark_eV": -2.4, "upper_mark_eV": -0.2}, "F 2p": {"electrons_per_atom": 5.7, "centre_eV": -3.56, "lower_mark_eV": -5.2, "upper_mark_eV": -2.4}}, "shares_within_0.3_eV_of_the_valence_band_top_percent": {"I 5p": 87, "Pb 6s": 5, "F 2p": 5, "Pb 6p": 2, "the rest": 1}, "shares_within_0.3_eV_of_the_conduction_band_bottom_percent": {"Pb 6p": 76, "F 2p": 4, "Pb 6s": 2, "I 5p": 1, "Ba 5d": 1, "the rest": 16}, "shares_of_the_highest_filled_state_percent": {"I 5p": 99}, "shares_of_the_lowest_empty_state_percent": {"Pb 6p": 77, "F 2p": 3, "Pb 6s": 2, "the rest": 17}}, "ground_state": {"method": "r²SCAN", "program": "our DFT code", "energy_above_hull_meV_per_atom": 0, "magnetic_order": "none"}, "notes_on_the_results": {"notes": ["The highest energy at which Ba 5p holds most of the states is −10.72 eV, and the next band begins 2.60 eV above that."]}, "run_times": {"this_property": ["Our DFT code, r²SCAN single point with density of states, 2 runs (18 atoms, 48 k-points, 486-point k-mesh for the density of states): 20 to 24 s each on 16 vCPUs (AMD EPYC).", "Of these, the runs added for the analysis of the shells (methods run: r²SCAN) used 5.3 vCPU-minutes.", "Of these, the runs added for the analysis of the band edges (methods run: r²SCAN) used 6.4 vCPU-minutes.", "A calculation may also rest on runs that weren't added for it."]}}